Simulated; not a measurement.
{"formula": "PdCrO2", "space_group": "R-3m", "property": "relaxed structure and ground state", "method": {"name": "PBE0", "program": "dft", "in_general": "The crystal is relaxed with density functional theory in a plane-wave PAW code, using PBE0, a hybrid functional with a quarter of exact exchange, with spin. DFT starts from a learned potential's guess (PET-MAD or PET-OMat) where that lies near the starting structure, and from the starting structure too where the guess goes far. A few collinear magnetic orders are tried wherever a moment survives, and the relaxation keeps the starting symmetry unless such an order lowers it. All this is at 0 K, for perfectly ordered crystals, without zero-point energy, spin–orbit coupling, a Hubbard U or long-range dispersion forces. Here r²SCAN relaxes each crystal first and searches its magnetic orders. PBE0 then relaxes it again on a coarser k-mesh, and its energy is corrected to the usual mesh by the change that r²SCAN shows between the two. In HSE06, where we tested it, that leaves an error of about 2 meV per atom in an insulator, and up to 20 in a metal. Where both functionals give a crystal no moments and a gap of over 0.15 eV, and r²SCAN shows that the coarser mesh displaces its structure, that is corrected in the same way."}, "notes": ["PBE0 began from r²SCAN's result, and ran on a coarser k-mesh. Its energy is corrected to the usual mesh by the change that r²SCAN shows between the two, which in a metal leaves it uncertain by 5 to 20 meV per atom."], "structure": {"cell": {"a": 2.937, "c": 17.961}, "sites": [["Pd", "3a", 0, 0, 0], ["Cr", "3b", 0, 0, 0.5], ["O", "6c", 0, 0, 0.1108]], "relaxed_in": "PBE0", "starting_structure": "a calculated one from the Materials Project", "before_relaxation": {"space_group": "R-3m", "cell": {"a": 2.944, "c": 18.058}, "sites": [["Pd", "3a", 0, 0, 0], ["Cr", "3b", 0, 0, 0.5], ["O", "6c", 0, 0, 0.1113]]}}, "values": {"volume_Å3_per_atom": 11.18, "density_g_per_cm3": 7.07, "formation_energy_eV_per_atom": -1.656, "band_gap_eV": 0.0, "magnetic_order": "antiferromagnetic", "net_spin_moment_μB_per_formula_unit": 0.0, "largest_atomic_spin_moment_μB": 2.42}, "notes_on_the_results": {"notes": ["Relaxed PdCrO₂: space group R-3m, 4 atoms in the primitive cell, 11.18 Å³ per atom, 7.07 g/cm³", "Neighbours: Pd has 2 O at 1.99 Å (180° apart) and 6 Pd at 2.94 Å. Cr has 6 O at 1.97 Å [CrO₆ octahedron, angles 84 to 96°]. O has 3 Cr at 1.97 Å and 1 Pd at 1.99 Å. The shortest Cr–Cr distance is 2.94 Å and Pd–Cr 3.44 Å.", "Formation energy: −1.656 eV per atom, from fcc Pd (space group Fm-3m, ferromagnetic in the lowest state that our search found in PBE0, unlike the real metal), antiferromagnetic bcc Cr (space group Im-3m) and O₂ molecules.", "Magnetism: undecided, since PBE0 can't rank its best parallel and opposed orders. The results here are for the one that is antiferromagnetic, with no net moment. Spins are opposed in 2/3 of the Cr–Cr pairs at 2.94 Å. The spins form (110) layers 1.5 Å apart, two up and two down. The moments within atomic spheres, whose radii are about 0.4 of each atom's shortest bond and so grow with it, are Cr ±2.42 μB. r²SCAN searched the magnetic orders from 11 collinear starts, and its best with opposed spins was then relaxed in PBE0, as were parallel spins. In PBE0 it lies 21 meV per Cr below them, give or take 80 on these k-meshes, which is too little to rank them. The order that can't be ranked against this one has a net moment. In r²SCAN itself, the best order with opposed spins lies 38 meV per Cr below parallel spins.", "This order strains the crystal by up to 0.4% and shifts atoms by up to 0.02 Å, which is averaged out in the structure above.", "r²SCAN had relaxed the crystal to 11.16 Å³ per atom.", "Band gap (PBE0): none, so it is a metal. The run keeps the crystal's symmetry, so it would miss a gap that needs orbitals or charges to order."]}, "run_times": {"this_calculation": ["r²SCAN single point, 16 runs: from 3 s (4 atoms, 400 k-points, light settings) to 45 s (16 atoms, 400 k-points, spin-polarised, light settings) on 4 vCPUs, summing to 3.4 min.", "r²SCAN single point, 2 runs (16 atoms, 1,568 k-points, spin-polarised): 4 to 5 s each on one H100 GPU.", "r²SCAN single point, 3 runs (spin-polarised): from 7 s (16 atoms, 200 k-points) to 12 s (16 atoms, 490 k-points) on 16 vCPUs (AMD EPYC), summing to 28 s.", "r²SCAN relaxation, 5 runs (spin-polarised): from 11 s (4 atoms, 1,024 k-points, 6 steps) to 82 s (4 atoms, 6,125 k-points, 6 steps) on 4 vCPUs, summing to 3.6 min.", "r²SCAN relaxation (16 atoms, 1,568 k-points, spin-polarised, 5 steps): 1.7 min on 16 vCPUs (Intel Xeon).", "r²SCAN+U single point, 11 runs (spin-polarised): from 4 s (4 atoms, 256 k-points) to 10 s (8 atoms, 200 k-points, light settings) on 4 vCPUs (AMD EPYC), summing to 74 s.", "r²SCAN+U single point, 9 runs (spin-polarised): from 5 s (16 atoms, 128 k-points, light settings) to 82 s (16 atoms, 1,568 k-points) on 16 vCPUs (AMD EPYC), summing to 3.5 min.", "r²SCAN+U search for the lowest filling of the orbitals, 2 runs (spin-polarised, light settings): 3 s (4 atoms, 50 k-points) and 9 s (16 atoms, 18 k-points) on 4 vCPUs (AMD EPYC).", "r²SCAN+U single point (4 atoms, 400 k-points, light settings): 2 s on 4 vCPUs (AMD EPYC).", "PBE0 single point, 2 runs (16 atoms, 200 k-points, spin-polarised): 6.6 to 17 min each on 32 vCPUs.", "PBE0 single point, 2 runs (4 atoms, 800 k-points, spin-polarised): 89 s to 2.1 min each on 16 vCPUs (AMD EPYC).", "PBEsol+U single point, 12 runs (spin-polarised): from 3 s (4 atoms, 50 k-points) to 14 s (16 atoms, 20 k-points) on 4 vCPUs, summing to 70 s.", "PBEsol+U search for the lowest filling of the orbitals, 2 runs (spin-polarised, light settings): 1 s (4 atoms, 50 k-points) and 76 s (16 atoms, 20 k-points) on 4 vCPUs (AMD EPYC).", "PBE0 relaxation (16 atoms, 200 k-points, spin-polarised, 5 steps): 17 min on 32 vCPUs (AMD EPYC).", "PBE0 relaxation (4 atoms, 800 k-points, spin-polarised, 5 steps): 6.3 min on 16 vCPUs (AMD EPYC).", "Together these used 26 vCPU-hours and 10 s of an H100."]}}